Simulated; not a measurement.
{"formula": "CuGaSnS4", "space_group": "I-4", "property": "elastic stiffness", "method": {"name": "r²SCAN, from the stresses under strains of about 1% with the atoms relaxed, at 0 K", "program": "dft", "known_error": "In our tests of r²SCAN on semiconductors and insulators without moments, the bulk modulus was typically 6% from the measured one (167 crystals), and the shear modulus 4%, mostly too high (57)."}, "notes": ["The constants are the independent ones, in Voigt's notation, with x along a and y in the plane of a and b.", "The first three moduli are a polycrystal's, as Hill's means of Reuss's and Voigt's bounds, and they give the sound speeds and the Debye temperature. The hydrostatic bulk modulus is a single crystal's, in the limit of zero pressure. The minimum conductivity is Cahill's estimate of what vibrations alone would carry in the same solid fully disordered, at high temperature, and isn't the crystal's.", "An elastically stable crystal can still have unstable vibrations.", "The values leave out spin–orbit coupling.", "The remaining notes are on the crystal's structure and ground state.", "r²SCAN puts Cu's and Ag's filled d levels too high, so such a compound's gap is typically 0.6 to 1.1 eV too narrow, and can close."], "values": {"bulk_modulus_GPa": 45.0, "shear_modulus_GPa": 25.9, "young_modulus_GPa": 65.2, "poisson_ratio": 0.26, "elastically_stable": true, "elastic_constants_GPa": {"C11": 64.2, "C12": 30.0, "C13": 36.9, "C33": 71.0, "C44": 37.0, "C66": 34.5, "C16": 1.0}, "density_g_per_cm3": 4.1, "hydrostatic_bulk_modulus_GPa": 44.7, "bulk_modulus_bounds_GPa": [44.7, 45.2], "shear_modulus_bounds_GPa": [23.8, 28.1], "universal_anisotropy_index": 0.92, "bulk_over_shear_modulus": 1.74, "young_moduli_along_x_y_z_GPa": [42.4, 42.4, 42.1], "linear_compressibilities_along_x_y_z_per_TPa": [8.6, 8.6, 5.15], "longitudinal_sound_speed_km_per_s": 4.4, "transverse_sound_speed_km_per_s": 2.51, "mean_sound_speed_km_per_s": 2.79, "debye_temperature_K": 297, "minimum_lattice_thermal_conductivity_W_per_m_K": 0.67}, "structure": {"cell": {"a": 5.425, "c": 10.465}, "sites": [["Cu", "2a", 0, 0, 0], ["Ga", "2c", 0, 0.5, 0.25], ["Sn", "2b", 0, 0, 0.5], ["S", "8g", 0.2387, 0.2416, 0.8676]], "relaxed_in": "r²SCAN", "starting_structure": "a calculated one, made by putting other elements into a structure from the Materials Project or the Crystallography Open Database and relaxing it with the learned potential PET-OMat"}, "ground_state": {"method": "r²SCAN", "program": "dft", "energy_above_hull_meV_per_atom": 32, "magnetic_order": "none"}, "run_times": {"this_property": ["r²SCAN relaxation in a fixed cell for the elastic constants, 5 runs (7 atoms, 128 k-points): from 9 s (2 steps) to 35 s (5 steps) on 4 vCPUs, summing to 2.0 min."]}}